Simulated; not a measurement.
{"material": "ErSi on GaP(001)", "family": "semiconductors under one contact", "design": {"semiconductor": "GaP", "face": "(001)", "contact": "ErSi"}, "name": "ErSi on GaP(001)", "semiconductor": "GaP", "semiconductor_face": "(001)", "contact": "ErSi", "contact_structure": "CrB type", "contact_space_group": "Cmcm", "spin": "none, so any magnetic order is left out", "terminating_element": null, "segregated_element": null, "method": "Periodic cells of alternating semiconductor and contact, each with two interfaces and its own orientation of the contact, which takes the strain. The learned potential PET-MAD chose each cell's endings and arrangement. Our DFT code then relaxed all but the semiconductor's middle in r²SCAN (PAW, 480 eV). A barrier joins r²SCAN's Fermi level to the bulk's HSE06 band edges through the electrostatic potential in that middle, with spin–orbit coupling in the valence edge. It and the interface energy are means of the cell's two interfaces. The interface energy is against the bulk semiconductor and the strained contact, whose strain energy is the learned potential's, at the chemical potentials given, which are in the middle of any range that is left free, and against the pure element for any added atoms. That with no reservoir has each cell at the potentials that favour it least, of those that the two crystals allow. A relaxation has settled once its forces are under 0.12 eV/Å and the next step promises under 0.03 eV, or once they are under 0.35 eV/Å and two steps have gained under 0.03 eV.", "check_against_measurements": {"summary": "The calculated electron barriers were compared with 84 published values, for cleanly laid metals and a few silicides on 16 semiconductors, and their difference between two semiconductors under one contact was 0.42 eV off (root mean square), or 0.38 eV without two partly finished cases. Diamond, SiC, GaN and ZnO were then set aside, as their barriers had been 0.6 to 1.2 eV off in separate checks of changing the contact, and on the other eleven it was 0.30 eV off, against 0.58 eV for predicting none, with barriers that were 0.16 eV too low on average, and nearly 0.4 eV on ZnS, ZnTe and CdTe. The difference between two contacts on one III–V crystal was worse than predicting none, and so was that between two nitrides or other such compounds on Si or Ge. On Ge, counting a later comparison, six of the seven contacts that were calculated under 0.35 eV measure 0.49 to 0.60. The ordered alloys, InAs, GaSb, AlSb, AlP, BP, BAs, BeTe, CdSe, the polar faces of CdS, compound contacts on any of these but Si and Ge, hole barriers, interface energies and the effect of changing the face are unchecked.", "properties": {"electron barrier": {"bar": "missed, with an error in a change of 0.42 eV, against a bar of 0.40 and 1.50 for predicting no change, once two partly finished cases are counted", "least_change_taken_as_resolved": "0.45 eV"}}, "failed": {"a barrier's change between two contacts on one III–V crystal": "an error in a change of 0.22 eV, against a bar of 0.40 and 0.17 for predicting no change", "a barrier's change between two nitrides or other such compounds on Si or Ge": "an error in a change of 0.36 eV, against a bar of 0.40 and 0.26 for predicting no change"}}, "notes": ["the 4f electrons of Er are held in the core, as for a trivalent atom", "every interface is clean and at 0 K; the search lets the outer 3 to 4 Å of each crystal mix, which for a reactive metal can take up most or all of the contact, as that may be only 11 Å thick", "the search is short and can miss the lowest arrangement, and the barriers have no image lowering or band bending", "the k-mesh is shifted to leave out the zone's centre, so states at a band's very edge aren't sampled; a negative barrier means that the Fermi level lies in the band, and its size is rough", "VASP supplied the band edges' small steps from the k-mesh to the true extrema, and the spin–orbit shift", "the learned potential was given Y in place of Er"], "caution": "Some of these results are doubtful; see the notes after them.", "electron_barrier_eV": 0.98, "hole_barrier_eV": 1.25, "hse06_band_gap_eV": 2.23, "interface_energy_J_per_m2": -0.16, "interface_energy_with_no_reservoir_J_per_m2": 1.06, "values_are": "means over the cells", "cells_without_a_result": 0, "barrier_standard_error_eV": 0.11, "barrier_standard_error_is": "from the difference between a cell's two interfaces", "chemical_potentials_against_the_elements_eV": {"Ga": -0.53, "P": -0.53, "Er": -0.9, "Si": -0.9}, "cells": [{"contact_face": "(001)", "contact_strains_percent": [5.2, -3.5], "area_angstrom2": 44.6, "formula": "Er17Ga24P27Si10", "electron_barrier_eV": 1.02, "hole_barrier_eV": 1.22, "interface_energy_J_per_m2": -0.19, "rough_electron_barriers_at_the_semiconductors_upper_and_lower_faces_from_the_field_in_its_middle_eV": [0.93, 1.11], "depth_of_the_deepest_atom_whose_bonding_differs_from_the_bulks_angstrom": 3.8, "k_mesh": [6, 4, 1], "largest_force_eV_per_angstrom": 0.051, "relaxation_settled": true, "thickest_mixed_layer_angstrom": 4.2, "contact_atoms": 27, "contact_atoms_over_3.6_angstrom_from_the_semiconductors": 11, "structure_from_the_learned_potential": {"lattice_angstrom": [[3.854, 3.854, 0.0], [-7.707, 3.854, 0.0], [2.964, 1.133, 36.737]], "species": ["Si", "Er", "Si", "Er", "P", "Er", "Er", "P", "P", "Ga", "Er", "Ga", "Ga", "P", "P", "P", "Ga", "Ga", "Ga", "P", "P", "P", "Ga", "Ga", "Ga", "P", "P", "P", "Ga", "Ga", "Ga", "P", "P", "P", "Ga", "Ga", "Ga", "P", "P", "P", "Ga", "Ga", "Ga", "P", "P", "P", "Ga", "Ga", "Ga", "P", "P", "P", "Ga", "Er", "Ga", "Ga", "Er", "Er", "P", "P", "Er", "P", "Er", "Er", "Si", "Si", "Er", "Er", "Si", "Si", "Er", "Er", "Si", "Si", "Er", "Er", "Si", "Si"], "cartesian_positions_angstrom": [[-0.724, 4.149, -13.785], [-1.78, 1.452, -13.698], [-4.495, 6.174, -13.599], [-5.632, 3.416, -13.576], [-4.153, 1.687, -11.949], [0.817, 2.771, -11.622], [-2.781, 4.298, -11.735], [-1.365, 1.082, -10.959], [-5.213, 4.687, -10.585], [-3.542, 7.093, -11.046], [-4.463, 2.28, -9.136], [-6.199, 5.716, -8.594], [-0.991, 1.901, -8.749], [-1.956, 3.914, -7.837], [1.978, 3.897, -7.506], [-5.83, 3.784, -7.368], [-3.833, 3.886, -6.143], [-0.027, -0.02, -6.052], [-0.034, 3.86, -6.176], [-3.854, 5.781, -4.769], [0.0, 1.927, -4.769], [-3.854, 1.927, -4.769], [-1.927, 1.927, -3.406], [-1.927, 5.781, -3.406], [1.927, 1.927, -3.406], [-1.927, 3.854, -2.044], [-5.781, 3.854, -2.044], [1.927, 3.854, -2.044], [0.0, 0.0, -0.681], [0.0, 3.854, -0.681], [-3.854, 3.854, -0.681], [0.0, 1.927, 0.681], [-3.854, 1.927, 0.681], [-3.854, 5.781, 0.681], [-1.927, 5.781, 2.044], [1.927, 1.927, 2.044], [-1.927, 1.927, 2.044], [-5.781, 3.854, 3.406], [1.927, 3.854, 3.406], [-1.927, 3.854, 3.406], [0.0, 3.854, 4.769], [-3.854, 3.854, 4.769], [0.0, 0.0, 4.769], [-3.854, 1.936, 6.128], [-3.84, 5.776, 6.146], [-0.019, 1.92, 6.143], [-1.954, 1.965, 7.5], [-5.805, 5.697, 7.469], [-1.876, 5.784, 7.498], [2.037, 3.812, 8.799], [-2.084, 3.893, 8.892], [-5.764, 3.864, 9.152], [-0.013, 3.5, 9.808], [-3.845, 5.762, 10.1], [0.038, 1.05, 10.42], [1.494, 4.366, 11.655], [-0.975, 2.971, 12.513], [-4.601, 3.218, 12.581], [-2.662, 5.126, 12.544], [1.666, 1.951, 12.59], [3.804, 3.614, 13.473], [0.45, 5.15, 14.226], [-2.564, 4.541, 15.345], [1.192, 2.609, 15.38], [-5.457, 3.55, 15.431], [-1.441, 1.517, 15.361], [3.923, 3.744, 17.312], [0.061, 5.692, 17.298], [-4.822, 4.884, 17.298], [-1.014, 2.939, 17.331], [-2.656, 4.521, 19.23], [1.205, 2.583, 19.243], [-5.442, 3.423, 19.23], [-1.607, 1.483, 19.255], [3.957, 3.723, 21.183], [0.015, 5.69, 21.147], [-4.834, 4.831, 21.174], [-1.02, 2.945, 21.131]]}, "structure_relaxed_in_r2scan": {"lattice_angstrom": [[3.854, 3.854, 0.0], [-7.707, 3.854, 0.0], [2.899, 1.125, 36.489]], "species": ["Si", "Er", "Si", "Er", "P", "Er", "Er", "P", "P", "Ga", "Er", "Ga", "Ga", "P", "P", "P", "Ga", "Ga", "Ga", "P", "P", "P", "Ga", "Ga", "Ga", "P", "P", "P", "Ga", "Ga", "Ga", "P", "P", "P", "Ga", "Ga", "Ga", "P", "P", "P", "Ga", "Ga", "Ga", "P", "P", "P", "Ga", "Ga", "Ga", "P", "P", "P", "Ga", "Er", "Ga", "Ga", "Er", "Er", "P", "P", "Er", "P", "Er", "Er", "Si", "Si", "Er", "Er", "Si", "Si", "Er", "Er", "Si", "Si", "Er", "Er", "Si", "Si"], "cartesian_positions_angstrom": [[-0.704, 4.144, -13.712], [-1.782, 1.471, -13.633], [-4.434, 6.197, -13.479], [-5.583, 3.433, -13.514], [-4.144, 1.685, -11.881], [0.846, 2.786, -11.644], [-2.786, 4.325, -11.692], [-1.288, 1.032, -10.957], [-5.256, 4.706, -10.642], [-3.44, 7.067, -10.921], [-4.741, 2.345, -9.237], [-6.265, 5.703, -8.619], [-1.101, 1.87, -8.756], [-1.97, 3.914, -7.826], [1.966, 3.863, -7.494], [-5.858, 3.808, -7.333], [-3.819, 3.876, -6.172], [-0.058, -0.026, -6.041], [-0.047, 3.876, -6.2], [-3.854, 5.781, -4.769], [0.0, 1.927, -4.769], [-3.854, 1.927, -4.769], [-1.927, 1.927, -3.406], [-1.927, 5.781, -3.406], [1.927, 1.927, -3.406], [-1.927, 3.854, -2.044], [-5.781, 3.854, -2.044], [1.927, 3.854, -2.044], [0.0, 0.0, -0.681], [0.0, 3.854, -0.681], [-3.854, 3.854, -0.681], [0.0, 1.927, 0.681], [-3.854, 1.927, 0.681], [-3.854, 5.781, 0.681], [-1.927, 5.781, 2.044], [1.927, 1.927, 2.044], [-1.927, 1.927, 2.044], [-5.781, 3.854, 3.406], [1.927, 3.854, 3.406], [-1.927, 3.854, 3.406], [0.0, 3.854, 4.769], [-3.854, 3.854, 4.769], [0.0, 0.0, 4.769], [-3.824, 1.938, 6.133], [-3.81, 5.778, 6.149], [-0.004, 1.922, 6.146], [-1.929, 1.96, 7.534], [-5.775, 5.71, 7.475], [-1.841, 5.802, 7.528], [2.062, 3.811, 8.831], [-2.011, 3.893, 8.915], [-5.743, 3.877, 9.134], [0.045, 3.439, 9.929], [-3.792, 5.726, 10.06], [0.035, 0.915, 10.547], [1.371, 4.383, 11.926], [-1.052, 2.931, 12.544], [-4.665, 3.234, 12.51], [-2.702, 5.09, 12.496], [1.649, 1.957, 12.678], [3.843, 3.602, 13.415], [0.231, 5.201, 14.297], [-2.616, 4.536, 15.272], [1.126, 2.662, 15.319], [-5.496, 3.506, 15.351], [-1.514, 1.52, 15.278], [3.893, 3.751, 17.215], [-0.005, 5.708, 17.233], [-4.86, 4.918, 17.177], [-1.088, 2.92, 17.25], [-2.71, 4.534, 19.129], [1.155, 2.566, 19.137], [-5.488, 3.4, 19.137], [-1.655, 1.452, 19.152], [3.934, 3.741, 21.054], [-0.032, 5.717, 21.024], [-4.869, 4.882, 21.069], [-1.066, 2.995, 20.97]]}}, {"contact_face": "(110)", "contact_strains_percent": [3.0, 1.6], "area_angstrom2": 89.1, "formula": "Er34Ga48P54Si24", "electron_barrier_eV": 0.79, "hole_barrier_eV": 1.44, "interface_energy_J_per_m2": -0.05, "rough_electron_barriers_at_the_semiconductors_upper_and_lower_faces_from_the_field_in_its_middle_eV": [0.68, 0.91], "k_mesh": [4, 2, 1], "largest_force_eV_per_angstrom": 0.055, "relaxation_settled": true, "thickest_mixed_layer_angstrom": 1.5, "contact_atoms": 58, "contact_atoms_over_3.6_angstrom_from_the_semiconductors": 38, "structure_from_the_learned_potential": {"lattice_angstrom": [[7.707, 0.0, 0.0], [0.0, 11.561, 0.0], [-1.934, 0.333, 38.092]], "species": ["Si", "Si", "Si", "Si", "Si", "Si", "Si", "Si", "Er", "Er", "Er", "Er", "Er", "Er", "Er", "Er", "P", "P", "P", "P", "P", "P", "Ga", "Ga", "Ga", "Ga", "Ga", "Ga", "P", "P", "P", "P", "P", "P", "Ga", "Ga", "Ga", "Ga", "Ga", "Ga", "P", "P", "P", "P", "P", "P", "Ga", "Ga", "Ga", "Ga", "Ga", "Ga", "P", "P", "P", "P", "P", "P", "Ga", "Ga", "Ga", "Ga", "Ga", "Ga", "P", "P", "P", "P", "P", "P", "Ga", "Ga", "Ga", "Ga", "Ga", "Ga", "P", "P", "P", "P", "P", "P", "Ga", "Ga", "Ga", "Ga", "Ga", "Ga", "P", "P", "P", "P", "P", "P", "Ga", "Ga", "Ga", "Ga", "Ga", "Ga", "P", "P", "P", "P", "P", "P", "Ga", "Ga", "Ga", "Ga", "Ga", "Ga", "Er", "Er", "P", "P", "P", "P", "P", "P", "Er", "Er", "Er", "Er", "Er", "Er", "Er", "Er", "Si", "Si", "Si", "Si", "Si", "Si", "Si", "Si", "Er", "Er", "Er", "Er", "Er", "Er", "Er", "Er", "Si", "Si", "Si", "Si", "Si", "Si", "Si", "Si", "Er", "Er", "Er", "Er", "Er", "Er", "Er", "Er"], "cartesian_positions_angstrom": [[5.78, 8.058, -14.528], [1.927, 8.058, -14.528], [1.928, 2.391, -14.204], [5.781, 2.391, -14.204], [0.001, 0.866, -13.828], [3.856, 0.866, -13.828], [0.001, 6.687, -13.784], [3.855, 6.687, -13.784], [-0.002, 9.635, -13.159], [3.853, 9.635, -13.159], [3.857, 3.817, -12.425], [7.711, 3.818, -12.426], [5.778, 0.443, -11.503], [1.925, 0.443, -11.504], [1.921, 7.346, -11.462], [5.775, 7.346, -11.462], [0.003, 9.644, -10.449], [3.857, 9.644, -10.449], [3.849, 5.678, -10.26], [-0.005, 5.678, -10.26], [3.853, 2.041, -10.239], [-0.001, 2.042, -10.24], [1.929, 9.638, -8.92], [5.783, 9.638, -8.92], [5.777, 5.709, -8.814], [1.923, 5.709, -8.814], [1.925, 1.991, -8.804], [5.779, 1.992, -8.804], [1.93, 7.713, -7.528], [5.78, 7.713, -7.528], [1.929, -0.01, -7.522], [5.781, -0.01, -7.522], [1.926, 3.854, -7.424], [5.779, 3.854, -7.424], [3.856, -0.009, -6.133], [3.853, 3.855, -6.084], [3.855, 7.718, -6.138], [0.002, -0.009, -6.134], [-0.001, 3.855, -6.085], [0.002, 7.718, -6.139], [3.854, 1.927, -4.769], [3.854, 5.781, -4.769], [3.854, 9.634, -4.769], [0.0, 1.927, -4.769], [0.0, 5.781, -4.769], [0.0, 9.634, -4.769], [5.781, 9.634, -3.406], [5.781, 1.927, -3.406], [5.781, 5.781, -3.406], [1.927, 9.634, -3.406], [1.927, 1.927, -3.406], [1.927, 5.781, -3.406], [5.781, 0.0, -2.044], [5.781, 3.854, -2.044], [5.781, 7.708, -2.044], [1.927, 0.0, -2.044], [1.927, 3.854, -2.044], [1.927, 7.708, -2.044], [0.0, 7.708, -0.681], [0.0, 0.0, -0.681], [0.0, 3.854, -0.681], [3.854, 7.708, -0.681], [3.854, 0.0, -0.681], [3.854, 3.854, -0.681], [0.0, 9.634, 0.681], [0.0, 1.927, 0.681], [0.0, 5.781, 0.681], [3.854, 9.634, 0.681], [3.854, 1.927, 0.681], [3.854, 5.781, 0.681], [1.927, 5.781, 2.044], [1.927, 9.634, 2.044], [1.927, 1.927, 2.044], [5.781, 5.781, 2.044], [5.781, 9.634, 2.044], [5.781, 1.927, 2.044], [1.927, 7.708, 3.406], [1.927, 0.0, 3.406], [1.927, 3.854, 3.406], [5.781, 7.708, 3.406], [5.781, 0.0, 3.406], [5.781, 3.854, 3.406], [3.854, 3.854, 4.769], [3.854, 7.708, 4.769], [3.854, 0.0, 4.769], [7.708, 3.854, 4.769], [7.708, 7.708, 4.769], [7.708, 0.0, 4.769], [3.852, 5.787, 6.103], [3.854, 9.642, 6.168], [3.854, 1.919, 6.141], [7.706, 5.797, 6.104], [7.707, 9.643, 6.186], [7.705, 1.886, 6.14], [1.934, 5.89, 7.431], [5.772, 5.887, 7.432], [1.93, 1.862, 7.484], [5.777, 1.861, 7.488], [1.939, 9.618, 7.553], [5.77, 9.617, 7.554], [1.843, 3.894, 8.72], [5.863, 3.894, 8.722], [1.942, 7.693, 8.941], [5.765, 7.691, 8.941], [1.913, 11.542, 9.019], [5.798, 11.539, 9.022], [3.852, 3.857, 9.923], [7.707, 4.73, 10.055], [0.002, 7.208, 10.228], [0.004, 10.546, 10.33], [3.854, 7.449, 10.349], [3.853, 11.061, 10.405], [1.855, 2.087, 11.007], [5.836, 2.089, 11.01], [3.849, 5.46, 11.622], [3.848, 9.201, 11.908], [7.698, 0.528, 12.24], [7.701, 3.787, 12.251], [3.84, 0.902, 12.406], [0.004, 7.701, 12.511], [1.902, 10.615, 13.436], [5.778, 10.627, 13.443], [1.814, 5.395, 13.507], [5.879, 5.392, 13.512], [7.703, 2.254, 14.6], [3.845, 8.077, 14.719], [3.848, 2.28, 14.736], [7.701, 8.018, 15.042], [3.847, 5.266, 15.73], [3.845, 10.997, 15.764], [7.701, 10.954, 15.782], [7.703, 5.209, 15.863], [5.79, 3.742, 16.305], [1.908, 3.741, 16.308], [5.711, 9.534, 16.412], [1.981, 9.533, 16.413], [5.775, 0.929, 17.449], [5.742, 6.688, 17.538], [1.917, 0.929, 17.45], [1.953, 6.688, 17.539], [3.847, 9.684, 18.642], [3.848, 3.888, 18.585], [7.701, 9.669, 18.602], [7.701, 3.885, 18.618], [3.848, 6.803, 19.772], [3.847, 1.105, 19.718], [7.701, 6.807, 19.762], [7.7, 1.105, 19.719], [5.776, 5.334, 20.373], [5.78, 11.176, 20.274], [1.922, 5.334, 20.373], [1.915, 11.176, 20.274], [5.772, 2.547, 21.508], [5.776, 8.304, 21.413], [1.921, 2.548, 21.508], [1.918, 8.304, 21.413], [3.846, 11.317, 22.481], [3.847, 5.478, 22.656], [7.7, 11.318, 22.484], [7.701, 5.478, 22.657]]}, "structure_relaxed_in_r2scan": {"lattice_angstrom": [[7.707, 0.0, 0.0], [0.0, 11.561, 0.0], [-1.931, 0.313, 37.789]], "species": ["Si", "Si", "Si", "Si", "Si", "Si", "Si", "Si", "Er", "Er", "Er", "Er", "Er", "Er", "Er", "Er", "P", "P", "P", "P", "P", "P", "Ga", "Ga", "Ga", "Ga", "Ga", "Ga", "P", "P", "P", "P", "P", "P", "Ga", "Ga", "Ga", "Ga", "Ga", "Ga", "P", "P", "P", "P", "P", "P", "Ga", "Ga", "Ga", "Ga", "Ga", "Ga", "P", "P", "P", "P", "P", "P", "Ga", "Ga", "Ga", "Ga", "Ga", "Ga", "P", "P", "P", "P", "P", "P", "Ga", "Ga", "Ga", "Ga", "Ga", "Ga", "P", "P", "P", "P", "P", "P", "Ga", "Ga", "Ga", "Ga", "Ga", "Ga", "P", "P", "P", "P", "P", "P", "Ga", "Ga", "Ga", "Ga", "Ga", "Ga", "P", "P", "P", "P", "P", "P", "Ga", "Ga", "Ga", "Ga", "Ga", "Ga", "Er", "Er", "P", "P", "P", "P", "P", "P", "Er", "Er", "Er", "Er", "Er", "Er", "Er", "Er", "Si", "Si", "Si", "Si", "Si", "Si", "Si", "Si", "Er", "Er", "Er", "Er", "Er", "Er", "Er", "Er", "Si", "Si", "Si", "Si", "Si", "Si", "Si", "Si", "Er", "Er", "Er", "Er", "Er", "Er", "Er", "Er"], "cartesian_positions_angstrom": [[5.78, 8.104, -14.53], [1.927, 8.094, -14.523], [1.927, 2.418, -14.163], [5.78, 2.426, -14.167], [-0.001, 0.861, -13.795], [3.854, 0.861, -13.795], [-0.002, 6.714, -13.727], [3.855, 6.714, -13.727], [-0.002, 9.638, -13.168], [3.855, 9.638, -13.168], [3.853, 3.834, -12.397], [7.708, 3.834, -12.397], [5.781, 0.309, -11.513], [1.927, 0.308, -11.514], [1.927, 7.443, -11.477], [5.78, 7.444, -11.478], [0.001, 9.652, -10.502], [3.855, 9.652, -10.502], [3.854, 5.711, -10.292], [-0.0, 5.711, -10.292], [3.854, 1.995, -10.28], [0.0, 1.995, -10.28], [1.928, 9.637, -8.932], [5.781, 9.637, -8.932], [5.78, 5.726, -8.851], [1.927, 5.725, -8.851], [1.927, 1.973, -8.846], [5.781, 1.973, -8.846], [1.927, 7.709, -7.526], [5.781, 7.709, -7.526], [1.927, -0.006, -7.521], [5.781, -0.005, -7.521], [1.927, 3.852, -7.459], [5.781, 3.852, -7.459], [3.854, -0.005, -6.148], [3.854, 3.854, -6.116], [3.854, 7.712, -6.151], [0.0, -0.005, -6.147], [-0.0, 3.854, -6.116], [0.0, 7.712, -6.151], [3.854, 1.927, -4.769], [3.854, 5.781, -4.769], [3.854, 9.634, -4.769], [0.0, 1.927, -4.769], [0.0, 5.781, -4.769], [0.0, 9.634, -4.769], [5.781, 9.634, -3.406], [5.781, 1.927, -3.406], [5.781, 5.781, -3.406], [1.927, 9.634, -3.406], [1.927, 1.927, -3.406], [1.927, 5.781, -3.406], [5.781, 0.0, -2.044], [5.781, 3.854, -2.044], [5.781, 7.708, -2.044], [1.927, 0.0, -2.044], [1.927, 3.854, -2.044], [1.927, 7.708, -2.044], [0.0, 7.708, -0.681], [0.0, 0.0, -0.681], [0.0, 3.854, -0.681], [3.854, 7.708, -0.681], [3.854, 0.0, -0.681], [3.854, 3.854, -0.681], [0.0, 9.634, 0.681], [0.0, 1.927, 0.681], [0.0, 5.781, 0.681], [3.854, 9.634, 0.681], [3.854, 1.927, 0.681], [3.854, 5.781, 0.681], [1.927, 5.781, 2.044], [1.927, 9.634, 2.044], [1.927, 1.927, 2.044], [5.781, 5.781, 2.044], [5.781, 9.634, 2.044], [5.781, 1.927, 2.044], [1.927, 7.708, 3.406], [1.927, 0.0, 3.406], [1.927, 3.854, 3.406], [5.781, 7.708, 3.406], [5.781, 0.0, 3.406], [5.781, 3.854, 3.406], [3.854, 3.854, 4.769], [3.854, 7.708, 4.769], [3.854, 0.0, 4.769], [7.708, 3.854, 4.769], [7.708, 7.708, 4.769], [7.708, 0.0, 4.769], [3.853, 5.784, 6.111], [3.853, 9.643, 6.162], [3.854, 1.926, 6.154], [7.707, 5.792, 6.127], [7.707, 9.647, 6.177], [7.707, 1.912, 6.173], [1.944, 5.859, 7.47], [5.762, 5.858, 7.471], [1.941, 1.914, 7.541], [5.766, 1.914, 7.542], [1.936, 9.634, 7.555], [5.77, 9.634, 7.556], [1.913, 3.917, 8.834], [5.791, 3.916, 8.836], [1.932, 7.709, 8.932], [5.774, 7.709, 8.932], [1.908, 11.556, 9.021], [5.798, 11.556, 9.022], [3.851, 3.889, 10.232], [7.706, 4.726, 10.066], [-0.001, 7.202, 10.224], [-0.001, 10.474, 10.33], [3.853, 7.556, 10.317], [3.852, 11.112, 10.395], [1.846, 1.993, 11.036], [5.853, 1.994, 11.039], [3.851, 5.719, 11.73], [3.852, 9.279, 11.881], [7.703, 0.461, 12.28], [7.705, 3.718, 12.262], [3.847, 0.881, 12.414], [-0.002, 7.637, 12.536], [1.934, 10.615, 13.443], [5.762, 10.619, 13.446], [1.763, 5.373, 13.469], [5.936, 5.37, 13.47], [7.703, 2.18, 14.573], [3.85, 7.998, 14.602], [3.851, 2.24, 14.733], [7.703, 7.973, 15.032], [3.849, 5.215, 15.642], [3.848, 10.984, 15.709], [7.703, 10.912, 15.74], [7.704, 5.169, 15.795], [5.798, 3.664, 16.251], [1.9, 3.663, 16.251], [5.706, 9.452, 16.32], [1.992, 9.452, 16.32], [5.785, 0.904, 17.345], [5.727, 6.644, 17.404], [1.913, 0.904, 17.345], [1.971, 6.645, 17.404], [3.849, 9.645, 18.499], [3.849, 3.847, 18.448], [7.703, 9.616, 18.465], [7.703, 3.842, 18.5], [3.849, 6.805, 19.59], [3.849, 1.107, 19.567], [7.703, 6.812, 19.57], [7.703, 1.102, 19.574], [5.78, 5.302, 20.2], [5.784, 11.09, 20.093], [1.918, 5.302, 20.2], [1.914, 11.09, 20.093], [5.775, 2.538, 21.298], [5.78, 8.287, 21.165], [1.924, 2.538, 21.297], [1.918, 8.287, 21.165], [3.849, 11.298, 22.24], [3.849, 5.468, 22.442], [7.703, 11.296, 22.246], [7.703, 5.464, 22.447]]}}, {"contact_face": "(110)", "contact_strains_percent": [-2.9, -4.2], "area_angstrom2": 59.4, "formula": "Er26Ga32P37Si18", "electron_barrier_eV": 1.14, "hole_barrier_eV": 1.09, "interface_energy_J_per_m2": -0.32, "rough_electron_barriers_at_the_semiconductors_upper_and_lower_faces_from_the_field_in_its_middle_eV": [0.76, 1.52], "depth_of_the_deepest_atom_whose_bonding_differs_from_the_bulks_angstrom": 5.5, "k_mesh": [6, 4, 1], "largest_force_eV_per_angstrom": 0.099, "relaxation_settled": true, "thickest_mixed_layer_angstrom": 2.4, "contact_atoms": 44, "contact_atoms_over_3.6_angstrom_from_the_semiconductors": 26, "structure_from_the_learned_potential": {"lattice_angstrom": [[3.854, 3.854, 0.0], [-7.707, 7.707, 0.0], [2.381, -1.689, 38.991]], "species": ["Si", "Si", "Si", "Si", "Si", "Si", "Er", "Er", "Er", "Er", "Er", "Er", "P", "P", "P", "P", "P", "Er", "Ga", "Er", "Ga", "Ga", "P", "P", "P", "Ga", "Ga", "Ga", "Ga", "Ga", "P", "P", "P", "P", "Ga", "Ga", "Ga", "Ga", "P", "P", "P", "P", "Ga", "Ga", "Ga", "Ga", "P", "P", "P", "P", "Ga", "Ga", "Ga", "Ga", "P", "P", "P", "P", "Ga", "Ga", "Ga", "Ga", "P", "P", "P", "P", "Ga", "Ga", "Ga", "Ga", "P", "P", "P", "P", "Ga", "Ga", "Ga", "Er", "Ga", "P", "P", "P", "Er", "P", "P", "Er", "Er", "Er", "Er", "Si", "Si", "Si", "Si", "Si", "Si", "Er", "Er", "Er", "Er", "Er", "Er", "Si", "Si", "Si", "Si", "Si", "Si", "Er", "Er", "Er", "Er", "Er", "Er"], "cartesian_positions_angstrom": [[-5.873, 8.26, -15.158], [-0.743, 3.182, -15.181], [-3.297, 5.746, -15.152], [-5.582, 5.968, -14.438], [-8.162, 8.612, -14.499], [-3.007, 3.467, -14.428], [-6.161, 10.579, -13.53], [-3.632, 7.997, -13.368], [-0.998, 5.453, -13.435], [-6.858, 7.332, -12.189], [-4.194, 4.804, -11.917], [-1.578, 2.314, -12.059], [-5.116, 9.354, -11.301], [-2.262, 6.702, -11.404], [0.426, 4.185, -11.429], [-5.687, 6.121, -10.038], [-2.799, 3.434, -9.765], [-3.646, 7.984, -9.42], [-6.717, 8.236, -9.415], [-0.915, 5.392, -9.38], [2.321, 3.74, -9.953], [-4.197, 5.036, -8.487], [-5.763, 8.62, -7.347], [-1.856, 7.26, -7.427], [1.985, 4.347, -7.589], [3.903, 3.891, -6.169], [0.024, 3.853, -6.239], [-3.763, 3.832, -6.086], [-3.849, 7.694, -6.155], [-1.919, 2.922, -7.558], [0.0, 1.927, -4.769], [0.0, 5.781, -4.769], [-3.854, 5.781, -4.769], [-3.854, 9.634, -4.769], [-1.927, 9.634, -3.406], [1.927, 1.927, -3.406], [-1.927, 1.927, -3.406], [-1.927, 5.781, -3.406], [-5.781, 7.708, -2.044], [1.927, 3.854, -2.044], [-1.927, 3.854, -2.044], [-1.927, 7.708, -2.044], [-3.854, 3.854, -0.681], [-3.854, 7.708, -0.681], [3.854, 3.854, -0.681], [0.0, 3.854, -0.681], [-3.854, 5.781, 0.681], [-3.854, 9.634, 0.681], [0.0, 1.927, 0.681], [0.0, 5.781, 0.681], [-1.927, 1.927, 2.044], [-1.927, 5.781, 2.044], [-5.781, 5.781, 2.044], [-5.781, 9.634, 2.044], [-1.927, 3.854, 3.406], [-1.927, 7.708, 3.406], [-5.781, 7.708, 3.406], [1.927, 3.854, 3.406], [3.854, 3.854, 4.769], [0.0, 3.854, 4.769], [0.0, 7.708, 4.769], [-3.854, 7.708, 4.769], [-0.021, 1.934, 6.101], [0.008, 5.79, 6.141], [-3.848, 5.788, 6.167], [-3.828, 9.606, 6.165], [1.942, 5.75, 7.479], [-5.816, 9.61, 7.432], [-1.896, 5.807, 7.486], [-1.906, 9.613, 7.547], [1.971, 3.807, 8.812], [-1.98, 3.842, 8.874], [-5.899, 7.732, 8.885], [-1.865, 7.691, 9.137], [0.011, 3.99, 10.065], [0.048, 6.598, 10.306], [-0.072, -0.269, 10.443], [-3.406, 5.753, 10.548], [-4.272, 8.715, 10.239], [-0.103, 2.676, 12.05], [-4.363, 10.904, 13.415], [-4.865, 7.38, 12.215], [1.416, 4.98, 12.543], [0.117, 7.645, 12.579], [-1.498, 6.116, 12.631], [-2.58, 8.952, 12.602], [-6.297, 8.974, 14.016], [-1.299, 3.841, 14.357], [-3.693, 6.246, 14.444], [-4.402, 10.849, 15.685], [0.755, 5.68, 15.562], [-1.846, 8.287, 15.595], [0.996, 3.403, 16.224], [-4.131, 8.546, 16.239], [-1.502, 6.013, 16.273], [-0.839, 1.57, 17.436], [-3.4, 4.126, 17.433], [-5.967, 6.701, 17.447], [-0.139, 4.817, 18.561], [-2.715, 7.39, 18.556], [-5.285, 9.963, 18.58], [-2.006, 2.963, 19.734], [-4.569, 5.526, 19.738], [-7.141, 8.101, 19.739], [2.116, 4.518, 20.353], [-0.455, 7.077, 20.36], [-3.018, 9.649, 20.356], [0.252, 2.662, 21.54], [-2.312, 5.21, 21.544], [-4.877, 7.788, 21.543], [0.953, 5.911, 22.667], [-1.618, 8.472, 22.673], [-4.19, 11.069, 22.647]]}, "structure_relaxed_in_r2scan": {"lattice_angstrom": [[3.854, 3.854, 0.0], [-7.707, 7.707, 0.0], [2.413, -1.699, 38.643]], "species": ["Si", "Si", "Si", "Si", "Si", "Si", "Er", "Er", "Er", "Er", "Er", "Er", "P", "P", "P", "P", "P", "Er", "Ga", "Er", "Ga", "Ga", "P", "P", "P", "Ga", "Ga", "Ga", "Ga", "Ga", "P", "P", "P", "P", "Ga", "Ga", "Ga", "Ga", "P", "P", "P", "P", "Ga", "Ga", "Ga", "Ga", "P", "P", "P", "P", "Ga", "Ga", "Ga", "Ga", "P", "P", "P", "P", "Ga", "Ga", "Ga", "Ga", "P", "P", "P", "P", "Ga", "Ga", "Ga", "Ga", "P", "P", "P", "P", "Ga", "Ga", "Ga", "Er", "Ga", "P", "P", "P", "Er", "P", "P", "Er", "Er", "Er", "Er", "Si", "Si", "Si", "Si", "Si", "Si", "Er", "Er", "Er", "Er", "Er", "Er", "Si", "Si", "Si", "Si", "Si", "Si", "Er", "Er", "Er", "Er", "Er", "Er"], "cartesian_positions_angstrom": [[-5.874, 8.322, -15.044], [-0.733, 3.228, -15.075], [-3.306, 5.793, -15.045], [-5.599, 6.017, -14.332], [-8.182, 8.651, -14.382], [-3.021, 3.502, -14.332], [-6.17, 10.619, -13.422], [-3.638, 8.038, -13.298], [-1.013, 5.488, -13.376], [-6.848, 7.395, -12.127], [-4.221, 4.844, -11.914], [-1.633, 2.367, -12.034], [-5.091, 9.366, -11.254], [-2.281, 6.723, -11.365], [0.365, 4.191, -11.396], [-5.749, 6.073, -9.994], [-2.808, 3.47, -9.757], [-3.662, 7.939, -9.391], [-6.685, 8.234, -9.408], [-0.903, 5.422, -9.395], [2.343, 3.835, -10.007], [-4.28, 4.946, -8.515], [-5.73, 8.623, -7.341], [-1.893, 7.208, -7.423], [2.018, 4.38, -7.602], [3.912, 3.904, -6.174], [0.067, 3.855, -6.265], [-3.723, 3.818, -6.099], [-3.85, 7.7, -6.141], [-1.892, 2.953, -7.566], [0.0, 1.927, -4.769], [0.0, 5.781, -4.769], [-3.854, 5.781, -4.769], [-3.854, 9.634, -4.769], [-1.927, 9.634, -3.406], [1.927, 1.927, -3.406], [-1.927, 1.927, -3.406], [-1.927, 5.781, -3.406], [-5.781, 7.708, -2.044], [1.927, 3.854, -2.044], [-1.927, 3.854, -2.044], [-1.927, 7.708, -2.044], [-3.854, 3.854, -0.681], [-3.854, 7.708, -0.681], [3.854, 3.854, -0.681], [0.0, 3.854, -0.681], [-3.854, 5.781, 0.681], [-3.854, 9.634, 0.681], [0.0, 1.927, 0.681], [0.0, 5.781, 0.681], [-1.927, 1.927, 2.044], [-1.927, 5.781, 2.044], [-5.781, 5.781, 2.044], [-5.781, 9.634, 2.044], [-1.927, 3.854, 3.406], [-1.927, 7.708, 3.406], [-5.781, 7.708, 3.406], [1.927, 3.854, 3.406], [3.854, 3.854, 4.769], [0.0, 3.854, 4.769], [0.0, 7.708, 4.769], [-3.854, 7.708, 4.769], [-0.035, 1.938, 6.105], [-0.011, 5.782, 6.16], [-3.874, 5.781, 6.152], [-3.851, 9.615, 6.174], [1.935, 5.721, 7.506], [-5.845, 9.632, 7.467], [-1.957, 5.799, 7.507], [-1.912, 9.658, 7.57], [1.962, 3.813, 8.888], [-2.007, 3.83, 8.875], [-5.929, 7.757, 8.884], [-1.919, 7.69, 9.092], [-0.02, 3.994, 10.118], [0.023, 6.656, 10.352], [-0.038, -0.43, 10.487], [-3.098, 5.718, 10.738], [-4.137, 8.58, 10.148], [-0.1, 2.728, 12.095], [-4.3, 10.92, 13.179], [-4.777, 7.35, 12.15], [1.444, 5.02, 12.594], [0.2, 7.676, 12.678], [-1.417, 6.19, 12.773], [-2.492, 8.931, 12.621], [-6.229, 8.993, 13.916], [-1.268, 3.873, 14.348], [-3.674, 6.28, 14.449], [-4.362, 10.895, 15.551], [0.791, 5.69, 15.478], [-1.853, 8.328, 15.505], [1.034, 3.399, 16.134], [-4.15, 8.586, 16.155], [-1.49, 6.04, 16.214], [-0.811, 1.59, 17.292], [-3.385, 4.156, 17.331], [-5.955, 6.737, 17.309], [-0.105, 4.838, 18.434], [-2.708, 7.431, 18.433], [-5.26, 9.999, 18.48], [-1.982, 2.996, 19.569], [-4.55, 5.558, 19.578], [-7.121, 8.136, 19.578], [2.122, 4.539, 20.211], [-0.453, 7.089, 20.212], [-3.008, 9.667, 20.21], [0.263, 2.689, 21.354], [-2.304, 5.233, 21.356], [-4.865, 7.812, 21.354], [0.976, 5.944, 22.466], [-1.597, 8.508, 22.471], [-4.161, 11.104, 22.44]]}}, {"contact_face": "(111)", "contact_strains_percent": [2.5, -5.2], "area_angstrom2": 89.1, "formula": "Er34Ga54P60Si25", "electron_barrier_eV": 0.97, "hole_barrier_eV": 1.26, "interface_energy_J_per_m2": -0.06, "rough_electron_barriers_at_the_semiconductors_upper_and_lower_faces_from_the_field_in_its_middle_eV": [0.85, 1.09], "k_mesh": [6, 2, 1], "largest_force_eV_per_angstrom": 0.1, "relaxation_settled": true, "thickest_mixed_layer_angstrom": 1.7, "contact_atoms": 59, "contact_atoms_over_3.6_angstrom_from_the_semiconductors": 35, "structure_from_the_learned_potential": {"lattice_angstrom": [[3.854, 3.854, 0.0], [-11.561, 11.561, 0.0], [4.854, -2.849, 40.518]], "species": ["Si", "Si", "Si", "Er", "Si", "Er", "Er", "Er", "Er", "Si", "Si", "Si", "Er", "Er", "P", "P", "P", "P", "Er", "P", "Er", "Er", "Er", "P", "Ga", "Ga", "Ga", "Ga", "Ga", "Ga", "P", "P", "P", "P", "P", "P", "Ga", "Ga", "Ga", "Ga", "Ga", "Ga", "P", "P", "P", "P", "P", "P", "Ga", "Ga", "Ga", "Ga", "Ga", "Ga", "P", "P", "P", "P", "P", "P", "Ga", "Ga", "Ga", "Ga", "Ga", "Ga", "P", "P", "P", "P", "P", "P", "Ga", "Ga", "Ga", "Ga", "Ga", "Ga", "P", "P", "P", "P", "P", "P", "Ga", "Ga", "Ga", "Ga", "Ga", "Ga", "P", "P", "P", "P", "P", "P", "Ga", "Ga", "Ga", "Ga", "Ga", "Ga", "P", "P", "P", "P", "P", "P", "Ga", "Ga", "Ga", "Ga", "Ga", "Ga", "P", "P", "P", "P", "P", "P", "Ga", "Ga", "Ga", "Ga", "Ga", "Ga", "Er", "P", "P", "P", "P", "P", "Er", "Er", "Er", "Er", "P", "Er", "Si", "Si", "Si", "Er", "Er", "Er", "Er", "Si", "Er", "Si", "Si", "Si", "Si", "Si", "Er", "Er", "Er", "Er", "Er", "Er", "Si", "Si", "Si", "Si", "Si", "Si", "Er", "Er", "Er", "Er", "Er", "Er", "Si", "Si", "Si"], "cartesian_positions_angstrom": [[-2.362, 6.595, -17.521], [-7.195, 9.357, -17.408], [3.172, 4.369, -17.275], [-5.91, 11.866, -17.373], [0.042, 5.971, -17.347], [0.637, 3.047, -17.081], [-4.656, 5.044, -17.124], [-4.282, 8.617, -16.611], [-9.367, 11.363, -16.553], [-6.646, 7.135, -16.482], [-8.017, 13.769, -16.415], [-4.642, 11.249, -15.074], [1.682, 5.787, -14.762], [-2.055, 5.977, -14.74], [-0.25, 3.85, -14.272], [-0.174, 7.88, -14.057], [-8.483, 11.342, -13.832], [-4.073, 7.759, -13.834], [-6.586, 9.422, -14.094], [3.234, 3.867, -13.365], [-6.602, 13.262, -13.82], [-2.243, 9.771, -13.71], [1.34, 1.906, -13.129], [-4.798, 11.336, -12.882], [-0.823, 3.949, -11.763], [-3.332, 3.941, -11.709], [-8.621, 11.422, -11.399], [-4.473, 7.774, -11.47], [-11.228, 11.497, -11.213], [-7.034, 7.69, -11.191], [-0.023, 5.815, -10.463], [0.025, 2.087, -10.306], [-7.728, 13.333, -10.168], [-3.862, 5.792, -10.304], [-7.711, 9.656, -10.125], [-3.82, 9.58, -10.089], [1.87, 5.791, -8.987], [-1.893, 5.836, -8.96], [1.896, 2.001, -8.82], [-5.789, 13.397, -8.77], [-1.855, 9.524, -8.801], [-5.774, 9.703, -8.754], [-1.931, 3.87, -7.594], [-9.682, 11.568, -7.519], [1.925, 3.924, -7.516], [-5.769, 7.681, -7.514], [-1.888, 7.643, -7.457], [-5.777, 11.555, -7.369], [-7.663, 7.704, -6.097], [-7.759, 11.563, -6.11], [0.046, 7.704, -6.132], [-3.845, 7.704, -6.128], [-0.016, 0.01, -6.122], [-0.022, 3.861, -6.16], [-7.708, 9.634, -4.769], [-7.708, 13.488, -4.769], [-3.854, 5.781, -4.769], [-3.854, 9.634, -4.769], [0.0, 1.927, -4.769], [0.0, 5.781, -4.769], [-5.781, 5.781, -3.406], [-5.781, 9.634, -3.406], [1.927, 5.781, -3.406], [-1.927, 5.781, -3.406], [-9.634, 9.634, -3.406], [1.927, 1.927, -3.406], [-5.781, 7.708, -2.044], [-5.781, 11.561, -2.044], [-1.927, 3.854, -2.044], [-1.927, 7.708, -2.044], [-9.634, 11.561, -2.044], [1.927, 3.854, -2.044], [0.0, 7.708, -0.681], [-3.854, 7.708, -0.681], [0.0, 0.0, -0.681], [0.0, 3.854, -0.681], [-3.854, 11.561, -0.681], [-7.708, 11.561, -0.681], [-3.854, 5.781, 0.681], [-3.854, 9.634, 0.681], [0.0, 1.927, 0.681], [0.0, 5.781, 0.681], [-7.708, 9.634, 0.681], [-7.708, 13.488, 0.681], [1.927, 5.781, 2.044], [-1.927, 5.781, 2.044], [-9.634, 9.634, 2.044], [1.927, 1.927, 2.044], [-5.781, 5.781, 2.044], [-5.781, 9.634, 2.044], [-1.927, 3.854, 3.406], [-1.927, 7.708, 3.406], [-9.634, 11.561, 3.406], [1.927, 3.854, 3.406], [-5.781, 7.708, 3.406], [-5.781, 11.561, 3.406], [0.0, 0.0, 4.769], [0.0, 3.854, 4.769], [-3.854, 11.561, 4.769], [-7.708, 11.561, 4.769], [0.0, 7.708, 4.769], [-3.854, 7.708, 4.769], [-0.007, 1.952, 6.102], [-0.016, 5.778, 6.146], [-7.662, 9.633, 6.191], [-7.651, 13.49, 6.116], [-3.886, 5.759, 6.141], [-3.897, 9.623, 6.163], [1.956, 2.015, 7.365], [-1.918, 1.936, 7.449], [-1.964, 5.747, 7.468], [-5.825, 5.802, 7.485], [-5.748, 13.411, 7.521], [-5.755, 9.641, 7.652], [-9.624, 11.65, 8.642], [2.038, 3.895, 8.818], [-2.021, 7.644, 8.864], [-1.919, 3.816, 8.869], [-5.953, 7.629, 8.934], [-5.684, 11.626, 9.138], [-7.838, 11.659, 10.077], [-0.086, 7.594, 10.121], [0.128, 3.77, 10.1], [-4.0, 7.484, 10.16], [-11.352, 11.686, 10.128], [-8.9, 9.536, 11.109], [-6.635, 7.023, 11.638], [-7.39, 13.628, 11.619], [0.316, 1.986, 11.664], [-4.088, 5.504, 11.722], [0.026, 5.636, 11.763], [-4.533, 8.834, 12.111], [-1.926, 3.723, 12.248], [-6.528, 10.858, 12.596], [2.325, 4.032, 12.673], [-2.151, 7.427, 12.777], [-8.152, 8.658, 13.215], [-10.094, 10.336, 14.612], [-2.574, 9.49, 14.889], [-1.37, 2.922, 14.846], [-7.809, 11.953, 14.972], [-5.104, 8.08, 14.914], [-0.01, 5.391, 14.926], [-3.569, 4.898, 15.505], [1.476, 2.153, 15.598], [2.923, 4.522, 15.572], [-4.829, 11.289, 15.742], [-2.162, 7.312, 15.705], [-7.264, 9.882, 15.93], [1.226, 4.523, 17.493], [-3.873, 7.199, 17.544], [-9.033, 9.727, 17.608], [-7.618, 12.137, 17.852], [-1.236, 3.1, 17.715], [-2.462, 9.608, 17.774], [-0.941, 6.481, 18.303], [-6.067, 9.07, 18.452], [-11.272, 11.556, 18.266], [1.697, 2.402, 18.519], [-3.37, 5.04, 18.501], [-4.663, 11.489, 18.668], [-0.008, 2.359, 20.3], [-1.203, 8.809, 20.274], [-6.387, 11.38, 20.44], [-8.86, 9.936, 20.661], [1.417, 4.744, 20.47], [-3.639, 7.371, 20.536], [-2.122, 4.244, 21.102], [-3.389, 10.749, 21.191], [-8.649, 13.179, 21.125], [-11.153, 11.753, 21.098], [-0.709, 6.662, 21.298], [-5.801, 9.29, 21.418]]}, "structure_relaxed_in_r2scan": {"lattice_angstrom": [[3.854, 3.854, 0.0], [-11.561, 11.561, 0.0], [4.887, -2.83, 40.166]], "species": ["Si", "Si", "Si", "Er", "Si", "Er", "Er", "Er", "Er", "Si", "Si", "Si", "Er", "Er", "P", "P", "P", "P", "Er", "P", "Er", "Er", "Er", "P", "Ga", "Ga", "Ga", "Ga", "Ga", "Ga", "P", "P", "P", "P", "P", "P", "Ga", "Ga", "Ga", "Ga", "Ga", "Ga", "P", "P", "P", "P", "P", "P", "Ga", "Ga", "Ga", "Ga", "Ga", "Ga", "P", "P", "P", "P", "P", "P", "Ga", "Ga", "Ga", "Ga", "Ga", "Ga", "P", "P", "P", "P", "P", "P", "Ga", "Ga", "Ga", "Ga", "Ga", "Ga", "P", "P", "P", "P", "P", "P", "Ga", "Ga", "Ga", "Ga", "Ga", "Ga", "P", "P", "P", "P", "P", "P", "Ga", "Ga", "Ga", "Ga", "Ga", "Ga", "P", "P", "P", "P", "P", "P", "Ga", "Ga", "Ga", "Ga", "Ga", "Ga", "P", "P", "P", "P", "P", "P", "Ga", "Ga", "Ga", "Ga", "Ga", "Ga", "Er", "P", "P", "P", "P", "P", "Er", "Er", "Er", "Er", "P", "Er", "Si", "Si", "Si", "Er", "Er", "Er", "Er", "Si", "Er", "Si", "Si", "Si", "Si", "Si", "Er", "Er", "Er", "Er", "Er", "Er", "Si", "Si", "Si", "Si", "Si", "Si", "Er", "Er", "Er", "Er", "Er", "Er", "Si", "Si", "Si"], "cartesian_positions_angstrom": [[-2.501, 6.569, -17.373], [-7.284, 9.237, -17.253], [3.106, 4.285, -17.088], [-6.076, 11.781, -17.241], [-0.14, 5.852, -17.162], [0.567, 2.96, -16.976], [-4.711, 4.929, -17.013], [-4.35, 8.604, -16.541], [-9.465, 11.216, -16.477], [-6.579, 7.0, -16.38], [-8.181, 13.697, -16.178], [-4.624, 11.292, -15.047], [1.632, 5.723, -14.779], [-2.098, 5.921, -14.675], [-0.315, 3.825, -14.241], [-0.192, 7.818, -14.05], [-8.366, 11.286, -13.855], [-4.064, 7.723, -13.801], [-6.51, 9.357, -14.061], [3.229, 3.844, -13.358], [-6.544, 13.27, -13.659], [-2.246, 9.726, -13.743], [1.401, 1.843, -13.602], [-4.779, 11.275, -12.859], [-0.762, 3.911, -11.757], [-3.301, 3.93, -11.715], [-8.586, 11.474, -11.434], [-4.49, 7.796, -11.47], [-11.164, 11.58, -11.277], [-7.01, 7.725, -11.19], [-0.007, 5.81, -10.448], [0.019, 2.087, -10.288], [-7.694, 13.391, -10.215], [-3.867, 5.802, -10.315], [-7.695, 9.694, -10.129], [-3.8, 9.611, -10.09], [1.885, 5.777, -8.978], [-1.896, 5.848, -8.981], [1.914, 2.023, -8.866], [-5.781, 13.406, -8.804], [-1.844, 9.536, -8.812], [-5.753, 9.733, -8.774], [-1.93, 3.878, -7.599], [-9.667, 11.582, -7.542], [1.933, 3.916, -7.502], [-5.762, 7.699, -7.521], [-1.886, 7.654, -7.458], [-5.77, 11.577, -7.372], [-7.656, 7.706, -6.109], [-7.758, 11.564, -6.126], [0.051, 7.703, -6.142], [-3.846, 7.705, -6.138], [0.001, 0.012, -6.137], [-0.025, 3.858, -6.17], [-7.708, 9.634, -4.769], [-7.708, 13.488, -4.769], [-3.854, 5.781, -4.769], [-3.854, 9.634, -4.769], [0.0, 1.927, -4.769], [0.0, 5.781, -4.769], [-5.781, 5.781, -3.406], [-5.781, 9.634, -3.406], [1.927, 5.781, -3.406], [-1.927, 5.781, -3.406], [-9.634, 9.634, -3.406], [1.927, 1.927, -3.406], [-5.781, 7.708, -2.044], [-5.781, 11.561, -2.044], [-1.927, 3.854, -2.044], [-1.927, 7.708, -2.044], [-9.634, 11.561, -2.044], [1.927, 3.854, -2.044], [0.0, 7.708, -0.681], [-3.854, 7.708, -0.681], [0.0, 0.0, -0.681], [0.0, 3.854, -0.681], [-3.854, 11.561, -0.681], [-7.708, 11.561, -0.681], [-3.854, 5.781, 0.681], [-3.854, 9.634, 0.681], [0.0, 1.927, 0.681], [0.0, 5.781, 0.681], [-7.708, 9.634, 0.681], [-7.708, 13.488, 0.681], [1.927, 5.781, 2.044], [-1.927, 5.781, 2.044], [-9.634, 9.634, 2.044], [1.927, 1.927, 2.044], [-5.781, 5.781, 2.044], [-5.781, 9.634, 2.044], [-1.927, 3.854, 3.406], [-1.927, 7.708, 3.406], [-9.634, 11.561, 3.406], [1.927, 3.854, 3.406], [-5.781, 7.708, 3.406], [-5.781, 11.561, 3.406], [0.0, 0.0, 4.769], [0.0, 3.854, 4.769], [-3.854, 11.561, 4.769], [-7.708, 11.561, 4.769], [0.0, 7.708, 4.769], [-3.854, 7.708, 4.769], [0.01, 1.95, 6.113], [-0.006, 5.776, 6.15], [-7.679, 9.624, 6.17], [-7.641, 13.496, 6.121], [-3.891, 5.762, 6.144], [-3.914, 9.619, 6.163], [1.977, 2.001, 7.406], [-1.905, 1.929, 7.476], [-1.963, 5.748, 7.484], [-5.842, 5.809, 7.503], [-5.738, 13.384, 7.559], [-5.8, 9.659, 7.663], [-9.571, 11.636, 8.683], [2.063, 3.891, 8.854], [-2.0, 7.657, 8.866], [-1.904, 3.823, 8.881], [-5.964, 7.632, 8.945], [-5.672, 11.572, 9.117], [-7.782, 11.7, 10.152], [-0.069, 7.602, 10.13], [0.139, 3.808, 10.137], [-3.994, 7.479, 10.135], [-11.308, 11.727, 10.155], [-8.777, 9.651, 11.286], [-6.608, 7.111, 11.67], [-7.29, 13.692, 11.68], [0.34, 2.017, 11.684], [-4.044, 5.541, 11.711], [0.043, 5.675, 11.81], [-4.472, 8.894, 12.055], [-1.91, 3.765, 12.237], [-6.38, 10.928, 12.607], [2.341, 4.077, 12.622], [-2.098, 7.498, 12.666], [-8.003, 8.738, 13.331], [-10.047, 10.383, 14.539], [-2.539, 9.558, 14.767], [-1.374, 2.973, 14.773], [-7.793, 12.031, 14.874], [-5.082, 8.146, 14.805], [0.005, 5.438, 14.814], [-3.56, 4.941, 15.361], [1.44, 2.201, 15.49], [2.938, 4.54, 15.465], [-4.817, 11.33, 15.668], [-2.155, 7.352, 15.55], [-7.222, 9.922, 15.738], [1.181, 4.566, 17.379], [-3.93, 7.224, 17.422], [-9.052, 9.755, 17.497], [-7.635, 12.137, 17.727], [-1.247, 3.109, 17.592], [-2.494, 9.602, 17.625], [-0.978, 6.497, 18.151], [-6.114, 9.077, 18.293], [-11.286, 11.57, 18.113], [1.665, 2.425, 18.375], [-3.392, 5.036, 18.324], [-4.68, 11.48, 18.517], [-0.063, 2.367, 20.159], [-1.284, 8.787, 20.102], [-6.445, 11.364, 20.288], [-8.873, 9.893, 20.516], [1.396, 4.734, 20.279], [-3.689, 7.299, 20.38], [-2.165, 4.229, 20.915], [-3.434, 10.704, 21.022], [-8.684, 13.18, 20.944], [-11.139, 11.716, 20.894], [-0.74, 6.636, 21.083], [-5.832, 9.231, 21.212]]}}], "notes_on_the_results": {"known_limit": "Where our DFT code holds a lanthanide's 4f shell in the core, it uses pslibrary's PAW files with an added f projector. That projector was set by agreement with VASP, so a repeat in VASP isn't wholly independent. ", "notes": ["in cells 1, 2, 3 and 4 the two interfaces together are rich in the semiconductor's anions, as the search could choose among a face's endings and add atoms; a real contact with fewer to draw on could have another barrier", "in 3 of its 4 cells the two crystals have mixed, so the interface isn't abrupt: the barrier there is that of the mixed layer found, and not of the contact's own crystal and face, and the interface energy includes the heat of that reaction, as far as this thin cell and short search let it go", "the search could add or remove atoms at the chemical potentials given, as if from a reservoir, and the interface energy includes what that gained; had the two crystals been their only source, with pure elements left over, the same cells would give 1.06 J/m², or less if those elements reacted in turn"]}, "run_times": ["structure search with the learned potential PET-MAD, 8 runs (78 to 173 atoms): 343 to 752 s each on 16 vCPUs (AMD EPYC, Intel Xeon).", "r²SCAN relaxation in our DFT code, 4 runs (78 to 173 atoms): 77 to 651 s each on 16 vCPUs (AMD EPYC).", "r²SCAN single point in our DFT code (78 atoms): 700 s on 16 vCPUs (Intel Xeon).", "r²SCAN single point in our DFT code, 3 runs (113 to 173 atoms): 139 to 195 s each on 16 vCPUs (AMD EPYC)."]}